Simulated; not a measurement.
{"formula": "NaPrP2S6", "space_group": "P2_1/c", "property": "elastic stiffness", "method": {"name": "r²SCAN, from the stresses under strains of about 1% with the atoms relaxed, at 0 K", "program": "our DFT code", "known_error": "In our tests of r²SCAN on semiconductors and insulators without moments, the bulk modulus was typically 6% from the measured one (167 crystals), and the shear modulus 4%, mostly too high (57)."}, "notes": ["The constants are the independent ones, in Voigt's notation, with x along a and y in the plane of a and b.", "The first three moduli are a polycrystal's, as Hill's means of Reuss's and Voigt's bounds, and they give the sound speeds and the Debye temperature. The hydrostatic bulk modulus is a single crystal's, in the limit of zero pressure. The minimum conductivity is Cahill's estimate of what vibrations alone would carry in the same solid fully disordered, at high temperature, and isn't the crystal's.", "An elastically stable crystal can still have unstable vibrations.", "With 4f held in the core, any softening from those electrons' order or their response to a strain is left out. In our tests on 19 such crystals of trivalent lanthanides, eight of them elements, the bulk modulus was typically 4% from the measured one.", "The remaining notes are on the crystal's structure and ground state.", "Pr is calculated as trivalent, with its 4f electrons held in the core, so their moment and levels are left out. Its PAW file is pslibrary's, regenerated with an added f projector that was set by agreement with VASP.", "The gap in r²SCAN is usually too narrow, but the 4f levels that are left out, above all Pr's and Tb's, can really lie inside a wide gap, and make the real one narrower still."], "structure": {"cell": {"a": 11.769, "b": 7.469, "c": 11.222, "beta": 112.03}, "sites": [["Na", "4e", 0.1424, 0.1137, 0.3735], ["Pr", "4e", 0.3428, 0.6092, 0.5875], ["P", "4e", 0.1925, 0.6147, 0.2446], ["P", "4e", 0.3233, 0.1011, 0.7467], ["S", "4e", 0.0912, 0.5084, 0.3354], ["S", "4e", 0.1158, 0.6929, 0.0603], ["S", "4e", 0.2155, 0.211, 0.1294], ["S", "4e", 0.3033, 0.6854, 0.848], ["S", "4e", 0.4059, 0.1868, 0.9313], ["S", "4e", 0.4468, 0.5192, 0.1844]], "relaxed_in": "r²SCAN", "starting_structure": "a measured one from the Crystallography Open Database"}, "values": {"bulk_modulus_GPa": 29.5, "shear_modulus_GPa": 14.0, "young_modulus_GPa": 36.2, "poisson_ratio": 0.3, "elastically_stable": true, "elastic_constants_GPa": {"C11": 35.8, "C12": 17.0, "C13": 20.8, "C22": 51.5, "C23": 28.2, "C33": 56.9, "C44": 23.7, "C55": 12.8, "C66": 15.5, "C15": 5.2, "C25": -3.5, "C35": -7.0, "C46": -5.3}, "density_g_per_cm3": 3.04, "hydrostatic_bulk_modulus_GPa": 28.3, "bulk_modulus_bounds_GPa": [28.3, 30.7], "shear_modulus_bounds_GPa": [12.4, 15.6], "universal_anisotropy_index": 1.4, "bulk_over_shear_modulus": 2.11, "young_moduli_along_x_y_z_GPa": [22.0, 35.6, 32.1], "linear_compressibilities_along_x_y_z_per_TPa": [21.1, 9.67, 4.63], "longitudinal_sound_speed_km_per_s": 3.98, "transverse_sound_speed_km_per_s": 2.15, "mean_sound_speed_km_per_s": 2.39, "debye_temperature_K": 251, "minimum_lattice_thermal_conductivity_W_per_m_K": 0.57}, "ground_state": {"method": "r²SCAN", "program": "our DFT code", "energy_above_hull_meV_per_atom": 0, "magnetic_order_without_4f_moments": "none"}, "run_times": {"this_property": ["Our DFT code, r²SCAN relaxation in a fixed cell for the elastic constants, 4 runs (40 atoms, 24 k-points): from 86 s (6 steps) to 3.2 min (8 steps) on 4 vCPUs, summing to 8.6 min.", "Our DFT code, r²SCAN relaxation in a fixed cell for the elastic constants, 4 runs (40 atoms, 24 k-points): from 57 s to 79 s (both of those: 7 steps) on 16 vCPUs, summing to 4.3 min.", "Our DFT code, r²SCAN relaxation in a fixed cell for the elastic constants (40 atoms, 24 k-points, 5 steps): 4 s on one H100 GPU.", "Together these used 1.7 vCPU-hours and 4 s of an H100."]}}